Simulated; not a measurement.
{"formula": "Pt2IrO6", "space_group": "C2/m", "property": "orbital make-up of the electronic states", "method": {"name": "r²SCAN+rVV10, with Löwdin's projections of the states", "program": "our DFT code", "known_error": "In our tests on 61 crystals, our DFT code and VASP agreed within 0.05 eV on a centre and 1 point on a share nine times in ten, but another choice of orbitals often changes a share by 10 to 60% of itself, and typically moves a centre by 0.1 eV, or by 0.3 for an early metal's d and 0.7 for a metal's p."}, "notes": ["Our DFT code projects the states on free atoms' orbitals, made orthogonal by Löwdin's method, and our own script averages over energy, so counts and shares are approximate.", "A shell's centre is the mean energy of the middle 80% of its filled states, over all its element's atoms, and its marks are the means around their 10% and 90% points. Its count includes its share of the bonds, so a formally empty shell has one too.", "What a shell has below the lowest energy that is counted, as in the 2s bands of N, O and F, is left out, so its count can be short.", "Energies are from the valence-band top, and states are counted down to −12 eV. A shell may have gaps between its marks, so its centre is a mean and needn't be a level. Weight in a distant band can pull a mark far out, and the centre too.", "The shares of the highest filled and the lowest empty state are means over any states that are degenerate with them. Those within 0.3 eV can differ, since a flatter band nearby can outweigh that state.", "The rest of the states lies in shells that aren't named, such as most elements' outer s, or in no orbital, as between the atoms. Most metals' empty p shells aren't projected on, so their neighbours' counts and shares take in part of that weight.", "These states are calculated without spin–orbit coupling, which would split Ir 5d and Pt 5d.", "The remaining notes are on the crystal's structure and ground state.", "Without a U, the gap in r²SCAN+rVV10 of a compound with moments on an open d shell can be several times too narrow.", "The magnetic orders were compared without spin–orbit coupling, which is strong on Ir, and can change which is lowest.", "r²SCAN+rVV10 can choose the wrong magnetic order, or give one to a crystal that really has none."], "structure": {"cell": {"a": 12.283, "b": 3.119, "c": 5.494, "beta": 91.63}, "sites": [["Pt", "4i", 0.3332, 0, 0.6662], ["Ir", "2a", 0, 0, 0], ["O", "4i", 0.1602, 0, 0.0993], ["O", "4i", 0.1722, 0, 0.5703], ["O", "4i", 0.492, 0, 0.7689]], "relaxed_in": "r²SCAN+rVV10", "starting_structure": "a calculated one from the Alexandria database"}, "values": {"filled_shells": {"Pt 5d": {"electrons_per_atom": 7.6, "centre_eV": -3.95, "lower_mark_eV": -7.6, "upper_mark_eV": -1.1}, "Ir 5d": {"electrons_per_atom": 6.7, "centre_eV": -2.99, "lower_mark_eV": -7.3, "upper_mark_eV": -0.3}, "O 2p": {"electrons_per_atom": 4.8, "centre_eV": -4.56, "lower_mark_eV": -7.5, "upper_mark_eV": -1.2}}, "shares_within_0.3_eV_of_the_valence_band_top_percent": {"Ir 5d": 49, "O 2p": 39, "Pt 5d": 9, "the rest": 3}, "shares_within_0.3_eV_of_the_conduction_band_bottom_percent": {"Ir 5d": 57, "O 2p": 29, "Pt 5d": 8, "the rest": 6}, "shares_of_the_highest_filled_state_percent": {"Ir 5d": 45, "O 2p": 42, "Pt 5d": 11, "the rest": 2}, "shares_of_the_lowest_empty_state_percent": {"Ir 5d": 66, "O 2p": 22, "Pt 5d": 2, "the rest": 9}}, "ground_state": {"method": "r²SCAN+rVV10", "program": "our DFT code", "energy_above_hull_meV_per_atom": 161, "magnetic_order": "antiferromagnetic"}, "run_times": {"this_property": ["Our DFT code, r²SCAN+rVV10 single point with density of states (18 atoms, 180 k-points, 990-point k-mesh for the density of states, spin-polarised): 98 s on 16 vCPUs (AMD EPYC)."]}}